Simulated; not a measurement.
{"material": "amorphous Sr₀.₉Al₀.₁O₁.₀₅ on InP", "family": "amorphous insulators on silicon, germanium and other cubic channels", "design": {"channel": "InP", "host": "Sr", "guest": "Al", "share": 0.1, "nitrogen": 0}, "what": "one cell of amorphous Sr₀.₉Al₀.₁O₁.₀₅", "formula": "Al6Sr49O58", "method": "Quenched from the melt with the learned potential PET-MAD, which also gave the vibrations, and relaxed with its cell in r²SCAN (our DFT code). The gap with vibrations is from one snapshot, so its difference from the gap at rest is noisy. A gap is at Γ. It passes over one filled level for every 20 anions, and up to as many empty ones that are spread over fewer than ten atoms. Our DFT code is version 0.2.0, and VASP is version 6.6.1, in our patched build r10. PET-MAD gives forces in two ways, as the gradient of its energy and by a quicker direct prediction, which needn't agree with it. This cell was quenched with the gradient, and the glasses in the method's own check against measurements with the direct forces. The optical permittivity is from r²SCAN in VASP.", "check_against_measurements": {"summary": "This method failed its check, against internal photoemission from one group on 12 channels and photoemission from seven groups on silicon. Between channels, a change in the insulator's conduction edge over the channel's valence edge was 0.68 eV off (root mean square), where 0.5 was allowed and predicting no change gives 0.70. A change of insulator was 0.69 eV off for electrons, against 0.64, and 0.87 for holes, against 0.92. Without silica, both were about twice as far off as predicting no change. Against internal photoemission, the conduction edges of insulators other than silica lay 0.5 eV too low on silicon, on average, and 0.5 eV too high on germanium. Barriers for holes were 0.7 eV too high on average, and Al₂O₃'s and HfO₂'s on silicon 0.9 to 2.3 eV too high. Nine of the alloy channels weren't compared, SiGe among them. The channel's gap, which the barrier for electrons subtracts, is unchecked, as are the density, the permittivity and the bonds.", "properties": {}}, "caveats": ["By our own rule, a cell is partly crystallised if its cations' strongest Bragg peak is over half a perfect crystal's. Glassy ones have 0.15 to 0.4 of it, and some lie between.", "The hybrid's gaps of these glasses can miss those of real films by about 2 eV either way. Silica's is 9.9 eV against a measured 8.9 (Afanas'ev and Stesmans, 2000)."], "quench_ps": 13.8, "partly_crystallised": false, "density_g_cm3": 4.323, "optical_permittivity_zz": 3.316, "gap_ev": {"r2scan": 2.774, "hse06": 3.706, "dielectric_dependent_pbe0": 4.859, "dielectric_dependent_pbe0_with_vibrations": 4.729}, "cations": {"Al": {"anions_around": 4.0, "median_bond_angstrom": 1.768}, "Sr": {"anions_around": 5.388, "median_bond_angstrom": 2.529}}, "largest_force_left_ev_angstrom": 0.042, "structure_from_learned_potential": {"lattice_angstrom": [[12.81, 0.0, 0.0], [0.0, 12.81, 0.0], [0.0, 0.0, 12.81]], "sites_fractional": [["O", 0.1006, 0.0986, 0.0228], ["O", 0.7772, 0.1008, 0.5385], ["O", 0.8246, 0.363, 0.8982], ["Sr", 0.7507, 0.6265, 0.5594], ["O", 0.9013, 0.6084, 0.1299], ["Sr", 0.0416, 0.5924, 0.6949], ["Sr", 0.6427, 0.87, 0.6464], ["Sr", 0.6494, 0.1315, 0.6777], ["Sr", 0.5645, 0.2838, 0.181], ["Sr", 0.9018, 0.175, 0.3986], ["Sr", 0.0748, 0.6259, 0.0666], ["O", 0.5335, 0.1036, 0.1329], ["O", 0.1884, 0.436, 0.4195], ["O", 0.0088, 0.9449, 0.2973], ["O", 0.9186, 0.3645, 0.3809], ["Sr", 0.2864, 0.4414, 0.6033], ["Sr", 0.8698, 0.9863, 0.9198], ["Sr", 0.8956, 0.6149, 0.3137], ["O", 0.9393, 0.3134, 0.1323], ["Sr", 0.1928, 0.2464, 0.1236], ["O", 0.187, 0.6301, 0.5373], ["Sr", 0.3577, 0.1641, 0.6195], ["Sr", 0.9516, 0.2521, 0.9538], ["Sr", 0.4351, 0.8546, 0.2023], ["O", 0.3299, 0.771, 0.6538], ["O", 0.1142, 0.7773, 0.6841], ["O", 0.4376, 0.4992, 0.5042], ["Sr", 0.6195, 0.575, 0.1727], ["Sr", 0.133, 0.2563, 0.4651], ["Sr", 0.8915, 0.9412, 0.4885], ["O", 0.1975, 0.7461, 0.1349], ["O", 0.9902, 0.5375, 0.498], ["Al", 0.884, 0.9065, 0.2552], ["O", 0.272, 0.2784, 0.9553], ["O", 0.8165, 0.8124, 0.8972], ["O", 0.0977, 0.6117, 0.3202], ["Sr", 0.1594, 0.0375, 0.3731], ["O", 0.5105, 0.0071, 0.6246], ["Al", 0.9201, 0.4186, 0.5065], ["O", 0.8098, 0.8122, 0.5896], ["O", 0.2752, 0.9726, 0.2274], ["Al", 0.8103, 0.2723, 0.1552], ["O", 0.0281, 0.0784, 0.5169], ["O", 0.9867, 0.9834, 0.7669], ["Sr", 0.3788, 0.4221, 0.0627], ["Sr", 0.6913, 0.2387, 0.9142], ["Sr", 0.3838, 0.3573, 0.3638], ["Sr", 0.7117, 0.6684, 0.8233], ["Al", 0.0836, 0.3215, 0.6906], ["O", 0.3624, 0.7405, 0.3312], ["O", 0.5259, 0.9563, 0.3456], ["O", 0.0301, 0.2478, 0.7905], ["Sr", 0.8118, 0.4881, 0.0251], ["O", 0.4219, 0.3338, 0.672], ["Sr", 0.6679, 0.8109, 0.3479], ["Sr", 0.9134, 0.1345, 0.6828], ["O", 0.846, 0.782, 0.2868], ["O", 0.8593, 0.607, 0.7218], ["Sr", 0.4772, 0.6469, 0.6543], ["Sr", 0.05, 0.4016, 0.2522], ["O", 0.697, 0.5868, 0.3527], ["Sr", 0.1775, 0.15, 0.8509], ["Sr", 0.211, 0.9158, 0.0601], ["Sr", 0.6444, 0.0991, 0.4053], ["Sr", 0.9267, 0.8018, 0.7437], ["Al", 0.2095, 0.7584, 0.585], ["Sr", 0.2751, 0.5948, 0.2322], ["O", 0.6653, 0.6099, 0.9938], ["O", 0.3692, 0.2646, 0.1817], ["O", 0.6462, 0.3023, 0.7386], ["O", 0.7265, 0.3843, 0.1572], ["Sr", 0.983, 0.0947, 0.1605], ["O", 0.352, 0.8478, 0.9474], ["Sr", 0.4032, 0.1003, 0.2827], ["O", 0.5242, 0.3166, 0.9873], ["Sr", 0.5725, 0.3861, 0.5747], ["O", 0.2798, 0.0414, 0.7459], ["O", 0.804, 0.1692, 0.0587], ["Sr", 0.2446, 0.7223, 0.837], ["O", 0.5616, 0.2817, 0.3869], ["O", 0.7869, 0.4354, 0.5348], ["O", 0.98, 0.332, 0.596], ["Sr", 0.7243, 0.392, 0.3584], ["Sr", 0.4093, 0.9138, 0.7688], ["O", 0.8644, 0.9374, 0.1217], ["O", 0.5664, 0.7503, 0.5178], ["Sr", 0.2042, 0.4551, 0.8955], ["O", 0.6242, 0.5376, 0.6969], ["Sr", 0.4211, 0.1683, 0.9998], ["O", 0.1065, 0.617, 0.8848], ["O", 0.5507, 0.7716, 0.7835], ["O", 0.0811, 0.1979, 0.2867], ["O", 0.6004, 0.7654, 0.1727], ["O", 0.1841, 0.4589, 0.1116], ["Sr", 0.4908, 0.7085, 0.9516], ["Sr", 0.1676, 0.7988, 0.3137], ["Sr", 0.4981, 0.6186, 0.3864], ["Sr", 0.509, 0.4131, 0.8177], ["O", 0.3739, 0.5602, 0.8883], ["Al", 0.1188, 0.5549, 0.4442], ["O", 0.4498, 0.5001, 0.2238], ["O", 0.1365, 0.4415, 0.7247], ["Sr", 0.133, 0.9742, 0.6504], ["O", 0.1913, 0.2553, 0.6393], ["O", 0.3017, 0.1714, 0.4311], ["Sr", 0.7027, 0.0399, 0.1596], ["Sr", 0.4143, 0.8734, 0.4808], ["Sr", 0.7932, 0.4228, 0.7273], ["O", 0.7883, 0.981, 0.3279], ["O", 0.7678, 0.0972, 0.812], ["Sr", 0.7868, 0.7582, 0.0782], ["O", 0.7637, 0.2037, 0.2668], ["O", 0.2055, 0.8656, 0.4948]]}, "structure_after_r2scan": {"lattice_angstrom": [[12.772, -0.033, -0.254], [-0.033, 12.822, 0.19], [-0.254, 0.19, 12.636]], "sites_fractional": [["O", 0.0545, 0.0822, 0.0231], ["O", 0.7896, 0.0921, 0.5464], ["O", 0.7979, 0.3619, 0.9046], ["Sr", 0.7529, 0.6263, 0.5597], ["O", 0.9117, 0.5886, 0.1372], ["Sr", 0.0539, 0.5903, 0.6838], ["Sr", 0.6466, 0.8768, 0.6332], ["Sr", 0.6733, 0.1245, 0.6871], ["Sr", 0.5504, 0.2674, 0.1658], ["Sr", 0.9202, 0.1999, 0.418], ["Sr", 0.03, 0.6698, 0.0182], ["O", 0.5076, 0.0891, 0.1152], ["O", 0.2086, 0.4314, 0.4397], ["O", 0.9988, 0.9371, 0.3018], ["O", 0.9186, 0.3919, 0.3654], ["Sr", 0.3027, 0.4692, 0.6179], ["Sr", 0.9062, 0.9694, 0.9339], ["Sr", 0.9059, 0.6043, 0.3192], ["O", 0.9195, 0.3062, 0.1269], ["Sr", 0.1938, 0.1919, 0.1428], ["O", 0.2028, 0.6352, 0.5359], ["Sr", 0.3712, 0.1625, 0.6475], ["Sr", 0.9149, 0.2285, 0.949], ["Sr", 0.4325, 0.8828, 0.1768], ["O", 0.3403, 0.7896, 0.6517], ["O", 0.1253, 0.7795, 0.6794], ["O", 0.4476, 0.5142, 0.5064], ["Sr", 0.606, 0.5732, 0.173], ["Sr", 0.1624, 0.2475, 0.4729], ["Sr", 0.896, 0.94, 0.4859], ["O", 0.1557, 0.768, 0.1168], ["O", 0.0094, 0.5378, 0.4977], ["Al", 0.8748, 0.8977, 0.255], ["O", 0.2442, 0.2621, 0.9714], ["O", 0.8815, 0.7798, 0.9211], ["O", 0.1134, 0.6044, 0.3163], ["Sr", 0.1529, 0.0259, 0.3736], ["O", 0.5179, 0.0192, 0.6464], ["Al", 0.932, 0.424, 0.4989], ["O", 0.8162, 0.813, 0.6008], ["O", 0.264, 0.0152, 0.2001], ["Al", 0.7931, 0.2715, 0.1684], ["O", 0.0333, 0.0679, 0.5192], ["O", 0.023, 0.9855, 0.7769], ["Sr", 0.3502, 0.4032, 0.0646], ["Sr", 0.6708, 0.2335, 0.9158], ["Sr", 0.3887, 0.3893, 0.3563], ["Sr", 0.7365, 0.6678, 0.8241], ["Al", 0.084, 0.3127, 0.6875], ["O", 0.3507, 0.7661, 0.3073], ["O", 0.5308, 0.9668, 0.3376], ["O", 0.0163, 0.2759, 0.8015], ["Sr", 0.8054, 0.4756, 0.0386], ["O", 0.4209, 0.3386, 0.6735], ["Sr", 0.6626, 0.808, 0.3419], ["Sr", 0.9338, 0.1269, 0.683], ["O", 0.8419, 0.77, 0.2828], ["O", 0.8738, 0.6023, 0.72], ["Sr", 0.4881, 0.657, 0.6624], ["Sr", 0.0461, 0.4121, 0.224], ["O", 0.6807, 0.5915, 0.35], ["Sr", 0.152, 0.1384, 0.8557], ["Sr", 0.2019, 0.9249, 0.0418], ["Sr", 0.6597, 0.1034, 0.4028], ["Sr", 0.9507, 0.7992, 0.743], ["Al", 0.2183, 0.7645, 0.582], ["Sr", 0.2587, 0.6179, 0.186], ["O", 0.675, 0.6117, 0.9969], ["O", 0.3596, 0.2744, 0.2053], ["O", 0.6468, 0.2943, 0.7303], ["O", 0.7066, 0.3817, 0.1669], ["Sr", 0.9533, 0.0991, 0.1778], ["O", 0.3606, 0.8321, 0.9615], ["Sr", 0.4034, 0.1114, 0.3012], ["O", 0.5046, 0.3133, 0.9789], ["Sr", 0.5707, 0.3857, 0.5741], ["O", 0.3165, 0.0612, 0.8095], ["O", 0.7596, 0.1708, 0.0799], ["Sr", 0.2606, 0.7086, 0.8357], ["O", 0.5563, 0.2815, 0.3863], ["O", 0.8014, 0.4402, 0.534], ["O", 0.9913, 0.3178, 0.5747], ["Sr", 0.718, 0.3957, 0.3617], ["Sr", 0.4252, 0.9134, 0.7831], ["O", 0.8497, 0.934, 0.1204], ["O", 0.5627, 0.7635, 0.5094], ["Sr", 0.1352, 0.4236, 0.9065], ["O", 0.6392, 0.5415, 0.6975], ["Sr", 0.4005, 0.1566, 0.9643], ["O", 0.1129, 0.6069, 0.8701], ["O", 0.5808, 0.7855, 0.7873], ["O", 0.0786, 0.1972, 0.2988], ["O", 0.5971, 0.7809, 0.1544], ["O", 0.1758, 0.4703, 0.0943], ["Sr", 0.5122, 0.7124, 0.9521], ["Sr", 0.1539, 0.7924, 0.3081], ["Sr", 0.4803, 0.6396, 0.3805], ["Sr", 0.5179, 0.4266, 0.8188], ["O", 0.4082, 0.5873, 0.8336], ["Al", 0.138, 0.5505, 0.4437], ["O", 0.4303, 0.519, 0.2134], ["O", 0.1456, 0.4297, 0.7111], ["Sr", 0.1581, 0.9856, 0.6458], ["O", 0.1665, 0.2061, 0.6651], ["O", 0.3013, 0.1185, 0.4637], ["Sr", 0.6749, 0.0136, 0.1514], ["Sr", 0.4087, 0.888, 0.4717], ["Sr", 0.7992, 0.4186, 0.7282], ["O", 0.7794, 0.9684, 0.3247], ["O", 0.8027, 0.1051, 0.8326], ["Sr", 0.787, 0.7471, 0.0885], ["O", 0.7753, 0.2094, 0.2922], ["O", 0.2051, 0.8675, 0.486]]}, "run_times": ["r²SCAN and HSE06 on the channel's crystal in our DFT code (8 atoms): 28 s on 16 vCPUs (AMD EPYC).", "melt and quench of the insulator on the channel with PET-MAD, 10 runs (231 atoms): 539 to 2,672 s each on 16 vCPUs (AMD EPYC, Intel Xeon).", "r²SCAN relaxation of the stack in our DFT code, 10 runs (231 atoms): 239 to 479 s each on 16 vCPUs (AMD EPYC, Intel Xeon).", "melt, quench and vibrations of the glass with PET-MAD, on its energy's gradient, 6 runs (113 atoms): 4,187 to 4,256 s each on 4 vCPUs (AMD EPYC).", "r²SCAN relaxation of the glass in our DFT code, 6 runs (113 atoms): 149 to 2,155 s each on 16 vCPUs (AMD EPYC, Intel Xeon).", "levels of the glass in our DFT code, once with HSE06 and twice with dielectric-dependent PBE0, 6 runs (113 atoms): 319 to 690 s each on 16 vCPUs (AMD EPYC, Intel Xeon)."]}